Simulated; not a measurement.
{"formula": "Cu2InAlSe3S", "space_group": "P1", "property": "Seebeck coefficient against doping and temperature", "of": {"carriers": "holes"}, "method": {"name": "Boltzmann equation at a constant relaxation time, on r²SCAN's bands with spin–orbit coupling", "program": "The DFT code and BoltzTraP2 26.3.1", "known_error": "In our tests on 18 doped crystals with gaps under 1 eV in r²SCAN, it missed 76 measured coefficients by 24 μV/K in the median, and nine in ten by under 100."}, "notes": ["BoltzTraP2 interpolated the bands from 578 k-points that symmetry leaves distinct, and misses further points near the edges by about 1 meV.", "Each mass is that of one parabolic band with as many holes and the same conductivity or Seebeck coefficient. Those are of the holes alone, and count the undoped crystal's own among them.", "The values without an axis are for grains of all orientations side by side. In so low a symmetry the axes are the conductivity's principal ones, which are found anew at each doping and temperature.", "While one sign of carrier conducts, the coefficient depends on how the relaxation time changes with energy, and not on its length. The second set of values has scattering in proportion to the density of states, which in doped crystals missed measurements by more, nearly always falling short, and sometimes had the wrong sign.", "Doping only moves the Fermi level in the static crystal's bands, which is crude at 10²¹ per cm³. Phonon drag and polarons are left out, and whether the crystal can be so doped or so heated isn't calculated.", "The remaining notes are on the crystal's structure and ground state.", "r²SCAN puts Cu's and Ag's filled d levels too high, so such a compound's gap is typically 0.6 to 1.1 eV too narrow, and can close."], "caution": "Some of these results are doubtful; see the notes after them.", "values": {"net_doping_per_cm3": [1e+18, 1e+19, 1e+20, 1e+21], "seebeck_coefficient_microvolt_per_K": {"300 K": [571, 376, 205, 90], "600 K": [707, 512, 319, 152], "900 K": [80, 556, 378, 193]}, "seebeck_coefficient_with_scattering_by_density_of_states_microvolt_per_K": {"300 K": [461, 268, 108, 35], "600 K": [460, 398, 212, 72], "900 K": [-476, -104, 270, 114]}, "seebeck_coefficient_by_axis_microvolt_per_K": {"best conducting": {"300 K": [544, 350, 180, 79], "600 K": [682, 487, 296, 140], "900 K": [158, 544, 362, 183]}, "second": {"300 K": [602, 406, 224, 89], "600 K": [716, 521, 326, 152], "900 K": [44, 557, 381, 194]}, "third": {"300 K": [632, 437, 257, 108], "600 K": [748, 554, 358, 171], "900 K": [17, 576, 402, 207]}}, "conductivity_over_relaxation_time_1e18_per_ohm_m_s": {"300 K": [0.027, 0.27, 2.5, 21], "600 K": [0.022, 0.22, 2.1, 19], "900 K": [0.042, 0.18, 1.7, 16]}, "conductivity_over_relaxation_time_by_axis_1e18_per_ohm_m_s": {"best conducting": {"300 K": [0.049, 0.48, 4.1, 27], "600 K": [0.031, 0.31, 3.0, 23], "900 K": [0.048, 0.23, 2.3, 19]}, "second": {"300 K": [0.021, 0.21, 2.1, 20], "600 K": [0.02, 0.19, 1.9, 18], "900 K": [0.041, 0.17, 1.6, 15]}, "third": {"300 K": [0.011, 0.11, 1.2, 16], "600 K": [0.014, 0.14, 1.4, 15], "900 K": [0.036, 0.14, 1.3, 13]}}, "undoped_seebeck_coefficient_microvolt_per_K": {"600 K": -500, "900 K": -333}, "undoped_seebeck_coefficient_with_scattering_by_density_of_states_microvolt_per_K": {"600 K": -632, "900 K": -399}, "undoped_seebeck_coefficient_by_axis_microvolt_per_K": {"best conducting": {"600 K": -467, "900 K": -330}, "second": {"600 K": -515, "900 K": -340}, "third": {"600 K": -521, "900 K": -328}}, "undoped_conductivity_over_relaxation_time_1e18_per_ohm_m_s": {"600 K": 0.0027, "900 K": 0.068}, "undoped_conductivity_over_relaxation_time_by_axis_1e18_per_ohm_m_s": {"best conducting": {"600 K": 0.0029, "900 K": 0.072}, "second": {"600 K": 0.0027, "900 K": 0.069}, "third": {"600 K": 0.0024, "900 K": 0.062}}, "undoped_carriers_of_each_sign_per_cm3": {"600 K": 1.4e+16, "900 K": 4e+17}, "fermi_level_below_the_valence_band_top_eV": {"300 K": [-0.1, -0.04, 0.03, 0.15], "600 K": [-0.28, -0.16, -0.03, 0.12], "900 K": [-0.48, -0.31, -0.13, 0.07]}, "conductivity_mass_in_electron_masses": {"300 K": [1.0, 1.1, 1.1, 1.3], "600 K": [1.3, 1.3, 1.3, 1.5], "900 K": [1.6, 1.6, 1.6, 1.8]}, "seebeck_mass_in_electron_masses": {"300 K": [1.8, 1.9, 2.2, 3.2], "600 K": [2.7, 2.7, 2.8, 3.1], "900 K": [2.9, 2.9, 2.9, 3.0]}, "highest_power_factor_over_relaxation_time_1e10_W_per_m_K2_s": {"300 K": 17, "600 K": 43, "900 K": 59}, "doping_at_that_power_factor_per_cm3": {"300 K": 9e+20, "600 K": 1e+21, "900 K": 1e+21}, "seebeck_coefficient_at_that_power_factor_microvolt_per_K": {"300 K": 93, "600 K": 152, "900 K": 193}, "with_a_coefficient_of_at_least_100_microvolt_per_K": {"highest_power_factor_over_relaxation_time_1e10_W_per_m_K2_s": {"300 K": 17}, "doping_at_that_power_factor_per_cm3": {"300 K": 8e+20}, "seebeck_coefficient_at_that_power_factor_microvolt_per_K": {"300 K": 101}}, "gap_of_these_bands_eV": 0.79}, "structure": {"cell": {"a": 5.62, "b": 5.626, "c": 6.855, "alpha": 113.94, "beta": 113.94, "gamma": 90.16}, "sites": [["Cu", "1a", 0, 0, 0], ["Cu", "1a", 0.2374, 0.7029, 0.472], ["In", "1a", 0.7251, 0.2295, 0.4848], ["Al", "1a", 0.4758, 0.473, 0.9921], ["Se", "1a", 0.1289, 0.624, 0.7517], ["Se", "1a", 0.5946, 0.0918, 0.7514], ["Se", "1a", 0.8626, 0.8275, 0.2236], ["S", "1a", 0.3441, 0.3604, 0.2231]], "relaxed_in": "r²SCAN", "starting_structure": "a calculated one from the Open Quantum Materials Database"}, "ground_state": {"method": "r²SCAN", "program": "dft", "energy_above_hull_meV_per_atom": 24, "magnetic_order": "none"}, "notes_on_the_results": {"notes": ["The undoped crystal's own electrons and holes change the coefficient by 10 μV/K or more up to 10¹⁹ per cm³ at 900 K, and the second set's often at heavier doping and lower temperature too. Those values hang on the gap, and on giving electrons and holes the same relaxation time. r²SCAN usually makes a gap too narrow. HSE06 gives these bands a gap of 1.55 eV.", "The bands have a gap of 0.79 eV, against a gap of 0.80 eV without spin–orbit coupling.", "Within 0.3 eV of their top, the valence bands have maxima at Γ (one valley), at Γ (one valley, 0.06 eV lower) and at Γ (one valley, 0.13 eV lower).", "The undoped values hang on the gap, and the coefficient above all on the assumption that electrons and holes have the same relaxation time. At 600 K they hold only for a perfect crystal, since a real one's defects can outnumber so few carriers. At 300 K the gap is too wide for the sums to give them.", "The highest power factor is sought among the dopings of 10¹⁷ to 10²¹ per cm³ that give the coefficient the carriers' own sign, and leave the Fermi level within 0.5 eV of the gap. At 600 and 900 K it is still rising at one of those limits. At 300 K its coefficient is under 100 μV/K in size, so the carriers' own conduction of heat would leave a poor thermoelectric."]}, "run_times": {"this_property": ["r²SCAN+SOC single point with band energies, 3 runs (8 atoms, 120 k-points): from 72 s (bands at 168 k-points) to 94 s (bands at 286 k-points) on 16 vCPUs (AMD EPYC), summing to 4.0 min.", "BoltzTraP2, band interpolation and Boltzmann transport (8 atoms, 14 bands, 578 irreducible k-points): 16 s on 4 vCPUs (AMD EPYC).", "BoltzTraP2, band interpolation and search for valleys (8 atoms, 14 bands, 578 irreducible k-points): 11 s on 4 vCPUs (AMD EPYC).", "Together these used 66 vCPU-minutes."]}}